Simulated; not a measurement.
{"formula": "La8Co2Ir", "space_group": "C2/m", "property": "relaxed structure and formation energy", "method": {"name": "r²SCAN", "program": "dft", "known_error": "On magnetic metals in our tests, it missed measured formation enthalpies by 0.08 eV per atom and volumes by 2% on average. Its competing phases and elements may have used any of our builds. Put on one zero, their energies agreed within 0.13 meV per atom in nine of ten, but about one magnetic run in fifty ended in another state."}, "notes": ["A learned potential took the relaxation's first steps, and DFT finished it. No distortion of lower symmetry was looked for, except any that an order of spins or orbitals brings, so the crystal may be unstable against one.", "The values with spin–orbit coupling rest on a further run, with no atom moved and the spins started along c. All the others leave it out.", "The hull is built from a list of measured and predicted phases of these elements, in the same method. Most of those were relaxed by a learned potential and then loosely by DFT, which in a few left the potential's cell as it was.", "In our tests the cohesive energies of 22 transition metals missed by 0.4 eV per atom on average, and a compound carries its elements' errors in proportion.", "The states at the Fermi level are averaged over about 0.1 eV.", "A label such as La1 counts that element's sites, in the structure's order.", "The formation energy is relative to double hcp La, ferromagnetic fcc Co (lower in r²SCAN than its usual form) and fcc Ir.", "Our list of phases has no other structure of this formula, so none was compared.", "r²SCAN puts the magnetic metals Cr, Fe and Co too low in energy beside many of their compounds, so one that has been made can seem unstable, most of all where that element is among its competing phases. In our tests, the formation energies of CoSb, Co₂P, Zr₂Co, HfCo₂, FeGe, FeSi and Cr₃Si lay about 0.1 to 0.2 eV per atom above measured ones, but those of Pt's alloys with Cr or Fe (CrPt₃, FePt, FePt₃ and Fe₃Pt) lay about as far below."], "caution": "Some of these results are doubtful; see the notes after them.", "structure": {"cell": {"a": 19.387, "b": 3.936, "c": 9.101, "beta": 93.13}, "sites": [["La", "4i", 0.1052, 0, 0.552], ["La", "4i", 0.1523, 0, 0.9549], ["La", "4i", 0.2725, 0, 0.6675], ["La", "4i", 0.488, 0, 0.7861], ["Co", "4i", 0.3368, 0, 0.2806], ["Ir", "2a", 0, 0, 0]], "relaxed_in": "r²SCAN", "before_relaxation": {"source": "a calculated one from the Alexandria database", "space_group": "C2/m", "cell": {"a": 19.137, "b": 3.949, "c": 9.112, "beta": 93.91}, "sites": [["La", "4i", 0.1037, 0, 0.5497], ["La", "4i", 0.1536, 0, 0.9556], ["La", "4i", 0.2748, 0, 0.6668], ["La", "4i", 0.4888, 0, 0.7842], ["Co", "4i", 0.3343, 0, 0.2767], ["Ir", "2a", 0, 0, 0]]}}, "values": {"formation_energy_eV_per_atom": -0.149, "energy_above_hull_meV_per_atom": 82, "cohesive_energy_eV_per_atom": 4.51, "band_gap_eV": 0.0, "states_at_fermi_level_per_eV_per_atom": 0.94, "unenhanced_sommerfeld_coefficient_mJ_per_K2_per_mol_of_atoms": 2.21, "density_g_per_cm3": 6.81, "volume_Å3_per_atom": 31.52, "magnetic_order": "antiferromagnetic", "kind_of_order_is_decided_in_this_method": false, "net_moment_μB_per_formula_unit": 0.0, "formation_energy_with_spin_orbit_eV_per_atom": -0.142, "band_gap_with_spin_orbit_eV": 0.0, "states_at_fermi_level_with_spin_orbit_per_eV_per_atom": 0.95, "dimensions_of_bonding": 3, "is_polar": false, "nearest_neighbours_Å": {"La–Co": 2.7, "La–Ir": 2.77}, "neighbours": {"La1": "2 Co at 2.70 Å (94° apart) and 10 La at 3.35 to 4.00 Å", "La2": "2 Co at 2.93 Å, 1 Ir at 3.00 Å and 6 La at 3.60 to 3.98 Å", "La3": "3 Co (2 at 2.95 and 1 at 3.80 Å, the nearest two 84° apart) and 8 La at 3.35 to 3.94 Å", "La4": "2 Ir at 2.77 Å (91° apart), 1 Co at 3.48 Å and 9 La at 3.76 to 4.00 Å", "Co": "8 La (6 at 2.70 to 2.95 and 2 at 3.48 to 3.80 Å)", "Ir": "6 La (4 at 2.77 and 2 at 3.00 Å) [octahedron]"}, "shortest_distances_of_other_pairs_Å": {"Co–Co": 3.94, "Ir–Ir": 3.94}, "lowest_mixture_of_other_formulas": [{"formula": "La4Co", "space_group": "I4_1/amd", "share_of_atoms": 0.53, "formation_energy_eV_per_atom": -0.05, "structure_is_from": "Alexandria"}, {"formula": "La5Ir2", "space_group": "C2/c", "share_of_atoms": 0.318, "formation_energy_eV_per_atom": -0.608, "structure_is_from": "the Materials Project"}, {"formula": "LaCo", "space_group": "P6_3/mmc", "share_of_atoms": 0.151, "formation_energy_eV_per_atom": -0.07, "structure_is_from": "our own calculations"}], "energy_above_that_mixture_meV_per_atom": 82}, "notes_on_the_results": {"notes": ["The magnetic order is undecided, since the lowest states are too close to rank with confidence. DFT often gives a metal weak moments that the real one lacks, so this one's may not be real."]}, "run_times": {"relaxation_and_ground_state": ["The learned potential PET-OMat, first guess at the structure, which DFT may not use (11 atoms): 9 s on 4 vCPUs (AMD EPYC).", "r²SCAN single point, 2 runs (11 atoms): 25 s (120 k-points, light settings) and 51 s (36 k-points, spin-polarised) on 4 vCPUs (AMD EPYC).", "r²SCAN single point, 15 runs (spin-polarised): from 34 s (11 atoms, 120 k-points, light settings) to 4.2 min (22 atoms, 160 k-points) on 16 vCPUs (AMD EPYC), summing to 23 min.", "r²SCAN relaxation (11 atoms, 120 k-points, spin-polarised, 7 steps): 93 s on 16 vCPUs (AMD EPYC).", "r²SCAN single point, 2 runs (spin-polarised, light settings): 1.7 min (11 atoms, 120 k-points) and 40 min (44 atoms, 60 k-points) on 16 vCPUs (AMD EPYC).", "r²SCAN single point with band energies (22 atoms, 160 k-points, bands at 127 k-points, spin-polarised): 4.8 min on 16 vCPUs (AMD EPYC).", "r²SCAN single point with density of states (22 atoms, 32 k-points, 256-point k-mesh for the density of states, spin-polarised): 2.4 min on 16 vCPUs (AMD EPYC).", "r²SCAN+SOC single point with density of states (22 atoms, 32 k-points, 256-point k-mesh for the density of states): 8.4 min on 16 vCPUs (AMD EPYC).", "Together these used 22 vCPU-hours."]}}